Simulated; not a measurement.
{"formula": "BaGeF6", "space_group": "R-3", "property": "effective masses", "method": {"name": "r²SCAN without spin–orbit coupling or phonons, as the bare bands' conductivity masses, averaged over each edge's carriers at 300 K", "program": "The DFT code and BoltzTraP2 26.3.1", "known_error": "We have no test on bands as narrow as its holes', whose masses depend strongly on the functional, and whose real carriers often hop as small polarons, while in our tests the electrons' masses of 12 semiconductors were 8% off HSE06's."}, "notes": ["A carrier's mass is the harmonic mean over directions.", "The distance to the next band is the least at one k-point, among the states within 0.1 eV of the edge.", "The remaining notes are on the crystal's structure and ground state.", "The gap of a halide in r²SCAN is typically 25 to 35% too narrow, by our tests."], "values": {"electron_mass_mₑ": 0.63, "electron_masses_by_direction_mₑ": {"in the ab plane": 0.61, "along c": 0.67}, "electron_density_of_states_mass_mₑ": 0.62, "effective_density_of_conduction_states_at_300_K_per_cm3": 1.2e+19, "conduction_bottom_at": "Γ", "distance_to_the_next_conduction_band_eV": 3.17, "hole_mass_mₑ": 5.9, "hole_masses_by_direction_mₑ": {"in the ab plane": 4.6, "along c": 13}, "hole_density_of_states_mass_mₑ": 6.2, "effective_density_of_valence_states_at_300_K_per_cm3": 3.8e+20, "valence_top_at": "Γ", "distance_to_the_next_valence_band_eV": 0.23}, "structure": {"cell": {"a": 7.292, "c": 7.108}, "sites": [["Ba", "3a", 0, 0, 0], ["Ge", "3b", 0, 0, 0.5], ["F", "18f", 0.0795, 0.2257, 0.6515]], "relaxed_in": "r²SCAN", "starting_structure": "a calculated one from the Alexandria database"}, "ground_state": {"method": "r²SCAN", "program": "dft", "energy_above_hull_meV_per_atom": 0, "magnetic_order": "none"}, "run_times": {"this_property": ["r²SCAN single point with band energies, 3 runs (8 atoms, 100 k-points): from 11 s (bands at 96 k-points) to 16 s (bands at 94 k-points) on 4 vCPUs (AMD EPYC), summing to 40 s.", "r²SCAN single point with band energies, 2 runs (8 atoms, 100 k-points, bands at 320 k-points): 8 to 10 s each on 16 vCPUs (AMD EPYC).", "BoltzTraP2, band interpolation and Boltzmann transport (8 atoms, 4 bands, 321 irreducible k-points): 7 s on 4 vCPUs (Intel Xeon).", "Together these used 7.9 vCPU-minutes."]}}